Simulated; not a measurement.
{"formula": "InSiAs", "space_group": "Imm2", "property": "spin–orbit splittings at the band edges", "method": {"name": "r²SCAN with spin–orbit coupling", "program": "dft", "known_error": "In our tests on 11 semiconductors with no atom heavier than tellurium, r²SCAN's split-off energies were typically 5% under the measured ones (in Carrier and Wei, arXiv:cond-mat/0403409), while its gaps are usually too narrow, and its spin splittings have had only one test against measurement (Sakano et al., arXiv:1205.3005)."}, "notes": ["The bands, and so the gap, were made self-consistent with spin–orbit coupling, with no atom moved.", "Coordinates of k are in the reciprocal axes of the conventional cell."], "caution": "The crystal's structure or ground state is in some doubt; see the notes after the results.", "structure": {"cell": {"a": 4.079, "b": 12.426, "c": 5.942}, "sites": [["In", "4d", 0, 0.1576, 0], ["Si", "2a", 0, 0, 0.2834], ["Si", "2b", 0, 0.5, 0.9952], ["As", "4d", 0, 0.3431, 0.2215]], "relaxed_in": "r²SCAN+rVV10", "starting_structure": "a calculated one from the Alexandria database"}, "values": {"r²SCAN_gap_without_the_coupling_eV": 0.86, "r²SCAN_gap_with_the_coupling_eV": 0.82, "valence_top_at": "Γ", "conduction_bottom_at": "near k = (0, 1, 0.33)", "valence_split_off_energy_eV": 0.25, "valence_spin_splitting_meV": 0, "valence_spin_splitting_coefficient_α_eV_Å": 0.16, "conduction_spin_splitting_meV": 0}, "ground_state": {"method": "r²SCAN+rVV10", "program": "dft", "energy_above_hull_meV_per_atom": 93, "magnetic_order": "none"}, "notes_on_the_results": {"notes": ["Without the coupling, the valence edge at Γ has three levels within 265 meV. With it, the second pair of levels there lies 219 meV lower than the first, and the third 423 meV lower. That fits one threefold level which the crystal field has split, with a split-off energy of 253 meV, though the levels' orbitals weren't examined.", "Without the coupling, the conduction edge isn't a threefold level that lies clear of the other bands, so it gets no split-off energy.", "Spins at the valence edge: the band's two branches lie within 1 meV of each other. Near Γ they part by 2αk, with a linear coefficient α of 0.16 eV Å along [1 0 0] and next to nothing across it. The spins keep mostly to one axis, along [0 1 0]. Their component along it makes up 99% of their squared length, with each direction of k weighted by its splitting squared. Rashba's pattern makes up 39% of the spins' squared length, with the same weights.", "Spins at the conduction edge: the band's two branches lie within 1 meV of each other. The edge is a valley away from the k-points at which time reversal makes them meet, so it has no linear coefficient.", "The remaining notes are on the crystal's structure and ground state.", "At its size, the gap in r²SCAN+rVV10 is typically 20 to 40% too narrow, by our tests, and can be under half the real one."]}, "run_times": {"this_property": ["r²SCAN single point, 2 runs (6 atoms): 4 s (64 k-points) and 6 s (243 k-points) on 4 vCPUs.", "r²SCAN single point with band energies, 2 runs (6 atoms, 144 k-points): 6 s (bands at 11 k-points) and 17 s (bands at 163 k-points) on 4 vCPUs (Intel Xeon 6975P-C).", "r²SCAN+SOC single point with band energies (6 atoms, 120 k-points, with a search for the band edges over many further k-points): 17 s on 16 vCPUs (AMD EPYC).", "Together these used 6.7 vCPU-minutes."]}}